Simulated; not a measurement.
{"formula": "Pd2ZrAl", "space_group": "Fm-3m", "property": "relaxed structure and ground state", "method": {"name": "SCAN", "program": "VASP 6.6.1", "in_general": "The crystal is relaxed with density functional theory in VASP, a plane-wave PAW code, using SCAN, a meta-GGA functional, with spin. DFT starts from a learned potential's guess (PET-MAD or PET-OMat) where that lies near the starting structure, and from the starting structure too where the guess goes far. A few collinear magnetic orders are tried wherever a moment survives, and the relaxation keeps the starting symmetry unless such an order lowers it. All this is at 0 K, for perfectly ordered crystals, without zero-point energy, spin–orbit coupling, a Hubbard U or long-range dispersion forces. VASP gives the energies, forces and stresses, and our own optimiser moves the atoms and the cell, with the stress corrected for the finite cutoff."}, "values": {"volume_Å3_per_atom": 16.36, "density_g_per_cm3": 8.4, "formation_energy_eV_per_atom": -0.927, "band_gap_eV": 0.0, "magnetic_order": "none"}, "structure": {"cell": {"a": 6.397}, "sites": [["Pd", "8c", 0.25, 0.25, 0.25], ["Zr", "4a", 0, 0, 0], ["Al", "4b", 0.5, 0.5, 0.5]], "relaxed_in": "SCAN", "starting_structure": "a calculated one from the Materials Project", "before_relaxation": {"space_group": "Fm-3m", "cell": {"a": 6.425}, "sites": [["Pd", "8c", 0.25, 0.25, 0.25], ["Zr", "4a", 0, 0, 0], ["Al", "4b", 0.5, 0.5, 0.5]]}}, "notes_on_the_results": {"notes": ["Relaxed Pd₂ZrAl: space group Fm-3m, 4 atoms in the primitive cell, 16.36 Å³ per atom, 8.40 g/cm³", "Neighbours: Pd has 4 Al at 2.77 Å, 4 Zr at 2.77 Å and 6 Pd at 3.20 Å. Zr has 8 Pd at 2.77 Å and 6 Al at 3.20 Å. Al has 8 Pd at 2.77 Å and 6 Zr at 3.20 Å.", "Formation energy: −0.927 eV per atom, from fcc Pd (space group Fm-3m, ferromagnetic in SCAN, unlike the real metal), ω-Zr (space group P6/mmm; SCAN puts this form 15 meV per atom lower than hcp Zr) and fcc Al (space group Fm-3m).", "Magnetism: no moments. No lower state came from starting with parallel spins.", "Band gap (SCAN): none, so it is a metal. The density of states at the Fermi level, averaged over about 0.1 eV, is 0.62 per eV per atom."]}, "run_times": {"this_calculation": ["VASP, SCAN single point, 3 runs (4 atoms, light settings): from 67 s (7×7×7 k-mesh) to 5.2 min (7×7×7 k-mesh, spin-polarised) on 4 vCPUs (Intel Xeon), summing to 9.2 min.", "The learned potential PET-OMat, finite-difference Hessian to precondition DFT's relaxation, 2 runs (4 atoms): 9 to 12 s each on 4 vCPUs.", "VASP, SCAN relaxation (4 atoms, 7×7×7 k-mesh, 3 steps): 3.6 min on 4 vCPUs (Intel Xeon).", "VASP, SCAN relaxation (4 atoms, 12×12×12 k-mesh, 3 steps): 2.5 min on 16 vCPUs (AMD EPYC).", "VASP, SCAN single point with band energies (4 atoms, 9×9×9 k-mesh, bands at 72 k-points): 5.4 min on 4 vCPUs (Intel Xeon).", "Together these used 1.9 vCPU-hours."]}}